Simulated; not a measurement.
{"formula": "IrAs3", "space_group": "Im-3", "property": "the elastic constants, and the bulk, shear and Young's moduli", "method": {"name": "small strains, starting from the crystal as relaxed in OFR2", "program": "VASP 6.6.1", "run_in": "OFR2", "as_run": ["VASP strained the relaxed crystal, in OFR2."], "in_general": "The cell is strained slightly along each independent direction, its atoms are relaxed, and the elastic constants are read from the stresses, in the ground state's own method and magnetic order. The moduli are Hill's means for a dense polycrystal at 0 K. They say how a perfect crystal gives at first, and nothing of when it yields or breaks. Our DFT code, VASP or ABINIT gives the forces and stresses, and our own scripts fit the constants to them. Outside our DFT code they also relax the atoms, and they correct VASP's stress for its cutoff."}, "notes": ["VASP strained the relaxed crystal, in OFR2."], "structure": {"cell": {"a": 8.488}, "sites": [["Ir", "8c", 0.25, 0.25, 0.25], ["As", "24g", 0, 0.1455, 0.3477]], "relaxed_in": "OFR2", "starting_structure": "a measured one from the Crystallography Open Database"}, "values": {"bulk_modulus_in_GPa": 149, "shear_modulus_in_GPa": 93, "Young's_modulus_in_GPa": 232}, "notes_on_the_results": {"notes": ["Elastic constants in GPa (atoms relaxed under strains of about 1%): C₁₁ = 286, C₁₂ = 80.3, C₄₄ = 87.5.", "A polycrystal, by Hill's mean: bulk modulus 149 GPa, shear modulus 93.4 GPa, Young's modulus 232 GPa, Poisson's ratio 0.24."]}, "run_times": {"this_calculation": ["The learned potential PET-OMat, finite-difference Hessian to precondition DFT's relaxation, 2 runs (16 atoms): 8 to 9 s each on 4 vCPUs (Intel Xeon).", "VASP, OFR2 relaxation in a fixed cell for the elastic constants, 2 runs (16 atoms, 8×8×8 k-mesh, 3 steps): 26 min each on 32 vCPUs (AMD EPYC).", "Together these used 28 vCPU-hours."]}}